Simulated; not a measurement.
{"formula": "Sr2RhRuO8", "space_group": "P1", "property": "orbital make-up of the electronic states", "method": {"name": "r²SCAN, with Löwdin's projections of the states", "program": "our DFT code", "known_error": "In our tests on 61 crystals, our DFT code and VASP agreed within 0.05 eV on a centre and 1 point on a share nine times in ten, but another choice of orbitals often changes a share by 10 to 60% of itself, and typically moves a centre by 0.1 eV, or by 0.3 for an early metal's d and 0.7 for a metal's p."}, "notes": ["Our DFT code projects the states on free atoms' orbitals, made orthogonal by Löwdin's method, and our own script averages over energy, so counts and shares are approximate.", "A shell's centre is the mean energy of the middle 80% of its filled states, over all its element's atoms, and its marks are the means around their 10% and 90% points. Its count includes its share of the bonds, so a formally empty shell has one too.", "What a shell has below the lowest energy that is counted, as in the 2s bands of N, O and F, is left out, so its count can be short.", "Energies are from the valence-band top, and states are counted down to −12 eV. A shell may have gaps between its marks, so its centre is a mean and needn't be a level. Weight in a distant band can pull a mark far out, and the centre too.", "The shares of the highest filled and the lowest empty state are means over any states that are degenerate with them. Those within 0.3 eV can differ, since a flatter band nearby can outweigh that state.", "The rest of the states lies in shells that aren't named, such as most elements' outer s, or in no orbital, as between the atoms. Most metals' empty p shells aren't projected on, so their neighbours' counts and shares take in part of that weight.", "The empty d shell of Sr is projected on for the shares, and not for the counts.", "The d shell of Sr is wide enough to take in part of the neighbours' states, so its weight in the filled states can be too high.", "The remaining notes are on the crystal's structure and ground state.", "The ground state leaves out spin–orbit coupling, which is strong on Rh and Ru, and can change or remove the moments, and with them the order and any gap.", "r²SCAN can choose the wrong magnetic order, or give one to a crystal that really has none."], "caution": "The crystal's structure or ground state is in some doubt; see the notes after the results.", "structure": {"cell": {"a": 5.275, "b": 5.995, "c": 6.172, "alpha": 76.57, "beta": 68.54, "gamma": 75.9}, "sites": [["Sr", "1a", 0, 0, 0], ["Sr", "1a", 0.2584, 0.3503, 0.3197], ["Rh", "1a", 0.6307, 0.1909, 0.656], ["Ru", "1a", 0.6192, 0.6839, 0.6522], ["O", "1a", 0.3992, 0.5248, 0.5922], ["O", "1a", 0.4082, 0.1596, 0.9731], ["O", "1a", 0.4079, 0.9822, 0.6015], ["O", "1a", 0.4633, 0.6384, 0.9607], ["O", "1a", 0.8001, 0.234, 0.3279], ["O", "1a", 0.8384, 0.8858, 0.7083], ["O", "1a", 0.8665, 0.3596, 0.7115], ["O", "1a", 0.8716, 0.6943, 0.3662]], "relaxed_in": "r²SCAN", "starting_structure": "a calculated one from the Alexandria database"}, "values": {"filled_shells": {"Rh 4d": {"electrons_per_atom": 6.7, "centre_eV": -3.93, "lower_mark_eV": -6.1, "upper_mark_eV": -0.3}, "Ru 4d": {"electrons_per_atom": 5.3, "centre_eV": -5.45, "lower_mark_eV": -6.5, "upper_mark_eV": -1.4}, "O 2p": {"electrons_per_atom": 4.8, "centre_eV": -2.75, "lower_mark_eV": -5.8, "upper_mark_eV": -0.7}}, "shares_within_0.3_eV_of_the_valence_band_top_percent": {"O 2p": 61, "Rh 4d": 30, "Ru 4d": 5, "Sr 4d": 2, "the rest": 3}, "shares_within_0.3_eV_of_the_conduction_band_bottom_percent": {"O 2p": 47, "Ru 4d": 41, "Rh 4d": 8, "Sr 4d": 1, "the rest": 3}, "shares_of_the_highest_filled_state_percent": {"O 2p": 64, "Rh 4d": 29, "Sr 4d": 2, "Ru 4d": 2, "the rest": 2}, "shares_of_the_lowest_empty_state_percent": {"Ru 4d": 46, "O 2p": 41, "Rh 4d": 8, "Sr 4d": 1, "the rest": 3}}, "ground_state": {"method": "r²SCAN", "program": "our DFT code", "energy_above_hull_meV_per_atom": 117, "magnetic_order": "antiferromagnetic"}, "notes_on_the_results": {"notes": ["The remaining notes are on the crystal's structure and ground state.", "The crystal's relaxation began in space group P-1 with 12 atoms in the primitive cell, and didn't keep that symmetry.", "Against the structure on which the magnetic orders were first compared, the lowest one's relaxation strains the crystal by up to 1.7% and shifts atoms by up to 0.24 Å.", "Without a U, the gap in r²SCAN of a compound with moments on an open d shell can be several times too narrow."]}, "run_times": {"this_property": ["Our DFT code, r²SCAN single point with density of states, 2 runs (24 atoms, 96 k-points, 616-point k-mesh for the density of states, spin-polarised): 4.1 to 4.3 min each on 16 vCPUs (AMD EPYC).", "Of these, the runs added for the analysis of the shells (methods run: r²SCAN) used 66 vCPU-minutes.", "Of these, the runs added for the analysis of the band edges (methods run: r²SCAN) used 70 vCPU-minutes.", "A calculation may also rest on runs that weren't added for it."]}}